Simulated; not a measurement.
{"formula": "TlDySiS4", "space_group": "P2_1/m", "property": "electric field gradients and quadrupole couplings", "method": {"name": "r²SCAN+rVV10", "program": "our DFT code", "known_error": "In our tests on 74 crystals, 83 quadrupole couplings of various elements lay typically 10% from the measured ones, and within 25% four times in five, though small ones can be far off."}, "notes": ["The gradients are for atoms at rest. Vzz is the tensor's principal value of largest size. A coupling is the size of eQVzz/h, for the isotope's tabulated quadrupole moment Q (Stone, IAEA, INDC(NDS)-0833, 2021). A site's number counts its element's sites in the structure's order.", "Spin–orbit coupling is left out, which can move the gradients at and beside Tl. In our tests it moved some heavy elements' by next to nothing, and Bi's in Bi₂Se₃ by over half.", "We haven't compared a gradient at Tl with measurement, so the known error doesn't cover it.", "Any hyperfine field from the 4f moments of Dy is left out.", "The remaining notes are on the crystal's structure and ground state.", "Dy is calculated as trivalent, with its 4f electrons held in the core, so their moment and levels are left out. Its PAW file is pslibrary's, regenerated with an added f projector that was set by agreement with VASP.", "The gap in r²SCAN+rVV10 is usually too narrow, but the 4f levels that are left out, above all Pr's and Tb's, can really lie inside a wide gap, and make the real one narrower still.", "With spin–orbit coupling a gap in r²SCAN+rVV10 is usually too narrow, so it needn't be nearer the real one than the gap without.", "The ground state's values with spin–orbit coupling are our DFT code's without it, plus the changes that VASP finds in r²SCAN, since our DFT code can't add it with our PAW files that hold 4f electrons in the core."], "caution": "The crystal's structure or ground state is in some doubt; see the notes after the results.", "values": {"sites": {"Tl": {"Vzz_1e21_V_per_m2": 6.49, "asymmetry": 0.15}, "Dy": {"Vzz_1e21_V_per_m2": null}, "Si": {"Vzz_1e21_V_per_m2": -1.09, "asymmetry": 0.21}, "S1": {"Vzz_1e21_V_per_m2": 9.07, "asymmetry": 0.03, "Vzz_axis": "towards a neighbouring Si", "isotope": "33S", "quadrupole_coupling_size_MHz": 15.2, "highest_NQR_line_MHz": 7.61}, "S2": {"Vzz_1e21_V_per_m2": 9.82, "asymmetry": 0.12, "Vzz_axis": "towards a neighbouring Si", "isotope": "33S", "quadrupole_coupling_size_MHz": 16.5, "highest_NQR_line_MHz": 8.26}, "S3": {"Vzz_1e21_V_per_m2": 7.52, "asymmetry": 0.08, "Vzz_axis": "towards a neighbouring Si", "isotope": "33S", "quadrupole_coupling_size_MHz": 12.6, "highest_NQR_line_MHz": 6.31}}}, "structure": {"cell": {"a": 6.325, "b": 6.492, "c": 8.582, "beta": 108.25}, "sites": [["Tl", "2e", 0.2415, 0.25, 0.4348], ["Dy", "2e", 0.2691, 0.25, 0.9473], ["Si", "2e", 0.7176, 0.25, 0.8227], ["S", "2e", 0.9192, 0.25, 0.0719], ["S", "2e", 0.9109, 0.25, 0.664], ["S", "4f", 0.5053, 0.0034, 0.2139]], "relaxed_in": "r²SCAN+rVV10", "starting_structure": "a calculated one from the Alexandria database"}, "ground_state": {"method": "r²SCAN+rVV10", "program": "our DFT code", "energy_above_hull_meV_per_atom": 0, "magnetic_order_without_4f_moments": "none"}, "notes_on_the_results": {"notes": ["In 10²¹ V/m², Vzz comes out as +13.7 (asymmetry 0.76) at Dy. That isn't given as a value, since the 4f electrons are frozen as a round shell, which leaves out their own gradient.", "By Löwdin's projections, S1's p orbital along the axis of Vzz holds 1.37 electrons, and the two across it 1.67 each on average; S2's p orbital along the axis of Vzz holds 1.36 electrons, and the two across it 1.66 each on average; S3's p orbital along the axis of Vzz holds 1.39 electrons, and the two across it 1.63 each on average. These counts move charge from anions to cations, so they compare only between sites with like neighbours, and to about 0.03 electron. In our tests such counts followed large changes of a gradient, but not always those of about 10%.", "The remaining notes are on the crystal's structure and ground state.", "The ground state's band edges weren't searched for again with spin–orbit coupling, so its gap with that may be too wide."]}, "run_times": {"this_property": ["Our DFT code, r²SCAN+rVV10 single point with electric field gradients (14 atoms, 120 k-points): 11 s on 16 vCPUs (Intel Xeon).", "Our DFT code, r²SCAN+rVV10 single point (14 atoms, 120 k-points): 16 s on 16 vCPUs (Intel Xeon).", "Together these used 7.2 vCPU-minutes."]}}